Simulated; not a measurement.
{"material": "amorphous Nb₆₉Al₃₁ oxide", "family": "optical oxide films and glasses", "design": {"base": "Nb", "second": "Al", "second_percent": 31, "third": null, "third_percent": 0, "fourth": null, "fourth_percent": 0}, "nominal_atomic_percent": {"Al": 9.72, "Nb": 21.63, "O": 68.65}, "method": "The learned potential PET-MAD-S 1.6 cooled 6 melts of about 102 atoms (starting temperature 3300 to 3800 K) at 73 to 85 K/ps, with its pressure corrected to DFT's, to 45% of their starting temperature, and then to 300 K in a few ps. r²SCAN+rVV10 then relaxed each glass's atoms and volume at 0 K. Springs kept the hot anions from pairing. So fast a quench leaves more disorder than a real glass has, and the composition may really crystallise or unmix. VASP then calculated the cells in r²SCAN+rVV10 at one k-point, without spin. A cell counts as relaxed if no force is over 0.15 eV/Å. A learned potential proposes how the ions follow a strain or a field, and directions in which it slides are pinned. That can leave one cell's modulus a fifth too high. The moduli are Voigt's averages, an upper bound. Neighbours are counted within 1.32 times the cation's usual distance to its three nearest anions, and their means are over the cations. The mean bond length averages each kind of bond's median. The formation energy is from the elements' crystals and molecules, whose runs had their own cutoff and k-meshes, with no correction. The electrons' responses are plain r²SCAN's. The spectrum is of independent electrons on a finer mesh, with the empty bands raised by HSE06's shift. Tauc's line is fitted where α is 30,000 to 200,000 per cm, and no gap is given where it ends well below the cells' lowest transitions. The index is at 633 nm, from ε∞ in a finite field, with that spectrum's dispersion.", "check_against_measurements": {"summary": "Against measurements on dense films and bulk glasses of oxides and oxynitrides, this method's mean error, and its root-mean-square error in a change, were: density 1% low and 5% (45 cases); Young's modulus 18% low and 21% (29 cases); index 1% high and 3% (34 cases); dielectric constant κ 3% low and 37% (76 cases); Tauc gap 13% low and 23% (31 cases, and 1 with no value). Over amorphous materials of all sorts, they were 1% high and 2% for 50 bond lengths, and 1% high and 13% for 53 coordination numbers. No formation energy or thermal conductivity was compared.", "properties": {"density": {"bar": "met", "least_change_taken_as_resolved": "12%"}, "Young's modulus": {"bar": "missed, with an error in a change of 21% (23% among films), against a bar of 11% and 64% for predicting no change", "least_change_taken_as_resolved": "26%"}, "refractive index": {"bar": "missed, with an error in a change of 4.1% among films, against a bar of 3.5% and 19% for predicting no change", "least_change_taken_as_resolved": "7%"}, "dielectric constant κ": {"bar": "missed, with an error in a change of 37% (45% among films), against a bar of 15% and 90% for predicting no change", "least_change_taken_as_resolved": "57%"}, "Tauc gap": {"bar": "missed, with an error in a change of 23%, against a bar of 9% and 39% for predicting no change", "least_change_taken_as_resolved": "26%"}, "mean bond length": {"bar": "missed, with an error in a change of 2.7% among films, against a bar of 2% and 22% for predicting no change", "least_change_taken_as_resolved": "4%"}, "mean coordination number": {"bar": "missed, with an error in a change of 13% (15% among films), against a bar of 10% and 69% for predicting no change", "least_change_taken_as_resolved": "17%"}}}, "density_g_per_cm3": {"mean": 3.921, "standard_error": 0.094, "cells": 6}, "youngs_modulus_gpa": {"mean": 75.19, "standard_error": 5.445, "cells": 5}, "refractive_index": {"mean": 1.992, "standard_error": 0.036, "cells": 4}, "static_dielectric_constant": {"mean": 16.37, "standard_error": 0.613, "cells": 4}, "tauc_gap_ev": {"mean": 4.292, "standard_error": 0.059, "cells": 4}, "mean_coordination": {"mean": 5.161, "standard_error": 0.063, "cells": 6}, "mean_bond_length_angstrom": {"mean": 1.911, "standard_error": 0.006, "cells": 6}, "formation_energy_ev_per_atom": {"mean": -2.924, "standard_error": 0.006, "cells": 6}, "reuss_lower_bound_on_youngs_modulus_gpa": 66.647, "neighbours": {"Al": {"O": {"number": 4.467, "median_distance_angstrom": 1.796}}, "Nb": {"O": {"number": 5.477, "median_distance_angstrom": 1.954}}, "O": {"Al": {"number": 0.638, "median_distance_angstrom": 1.796}, "Nb": {"number": 1.721, "median_distance_angstrom": 1.954}}}, "spectrum": {"note": "Near and below the gap it includes the defect states that so fast a quench leaves.", "photon_energy_ev": [3.3, 3.8, 4.3, 4.8, 5.3, 5.8, 6.3, 6.8, 7.3], "epsilon_2": [0.0, 0.018, 0.043, 0.63, 2.209, 3.829, 4.68, 4.657, 4.262]}, "notes_on_the_results": {"remarks": ["Cell 3 gave no elastic constants. They came out unstable, which this method's noise can cause.", "HSE06's highest filled and lowest empty levels at Γ, which may be a defect's, lie 3.60, 4.19, 4.29, 4.52 eV apart in the cells. It puts the six levels on each side of the gap 1.09 eV further apart, on average, than r²SCAN does.", "Tauc's line is fitted to the cells' mean r²SCAN spectrum of independent electrons, raised by that much, where α is 30,000 to 200,000 cm⁻¹. α first reaches 10,000 cm⁻¹ at 4.45 eV and 100,000 cm⁻¹ at 5.00 eV.", "The cells' own indices are 2.070, 2.020, 1.974, 1.900, and those cells' mean density is 3.902 g/cm³."]}, "run_times": ["melt and quench on the learned potential PET-MAD-S 1.6 (with VASP's single points, to correct its pressure), 6 runs (102 atoms): 6,811 to 16,386 s each on 4 vCPUs (AMD EPYC).", "r²SCAN+rVV10 relaxation in VASP, 6 runs (102 atoms): 382 to 1,905 s each on 16 vCPUs (AMD EPYC, Intel Xeon).", "r²SCAN response to a field in VASP, 4 runs (102 atoms): 2,357 to 4,328 s each on 16 vCPUs (AMD EPYC).", "r²SCAN+rVV10 force constants in VASP, 4 runs (102 atoms): 548 to 1,083 s each on 16 vCPUs (AMD EPYC).", "r²SCAN+rVV10 elastic constants in VASP, 5 runs (102 atoms): 969 to 2,019 s each on 16 vCPUs (AMD EPYC, Intel Xeon).", "HSE06 levels in VASP, 4 runs (102 atoms): 232 to 569 s each on 16 vCPUs (AMD EPYC).", "r²SCAN optical spectrum in VASP, 4 runs (102 atoms): 478 to 1,546 s each on 16 vCPUs (AMD EPYC, Intel Xeon).", "r²SCAN response to a field in VASP (again, by damped steps, as the Born charges had missed their sum rule) (102 atoms): 6,676 s on 16 vCPUs (AMD EPYC).", "r²SCAN+rVV10 elastic constants in VASP, with no result: 1,261 s on 16 vCPUs (AMD EPYC)."]}